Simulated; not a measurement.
{"formula": "Er(SO4)(OH)", "space_group": "P2_1/c", "property": "effective masses", "method": {"name": "r²SCAN without spin–orbit coupling or phonons, as the bare bands' conductivity masses, averaged over each edge's carriers at 300 K", "program": "Our DFT code and BoltzTraP2 26.3.1"}, "notes": ["A carrier's mass is the harmonic mean over directions.", "The distance to the next band is the least at one k-point, among the states within 0.1 eV of the edge.", "A density-of-states mass gives the effective density of states at 300 K, and can lie under the conductivity mass where a band isn't parabolic.", "Real 4f levels, which are left out, can lie within the gap, and then take the place of a band edge.", "The remaining notes are on the crystal's structure and ground state.", "Er is calculated as trivalent, with its 4f electrons held in the core, so their moment and levels are left out. Its PAW file is pslibrary's, regenerated with an added f projector that was set by agreement with VASP.", "The gap in r²SCAN is usually too narrow, but the 4f levels that are left out, above all Pr's and Tb's, can really lie inside a wide gap, and make the real one narrower still."], "caution": "Some of these results are doubtful; see the notes after them.", "structure": {"cell": {"a": 7.894, "b": 10.875, "c": 10.858, "beta": 132.34}, "sites": [["Er", "4e", 0.2131, 0.0623, 0.3724], ["Er", "4e", 0.2779, 0.5738, 0.5901], ["H", "4e", 0.0428, 0.119, 0.879], ["H", "4e", 0.4484, 0.5868, 0.142], ["S", "4e", 0.1344, 0.1694, 0.6354], ["S", "4e", 0.411, 0.6919, 0.367], ["O", "4e", 0.0306, 0.544, 0.6303], ["O", "4e", 0.0494, 0.5935, 0.9014], ["O", "4e", 0.0991, 0.2006, 0.1592], ["O", "4e", 0.1237, 0.1703, 0.4949], ["O", "4e", 0.2323, 0.6274, 0.3528], ["O", "4e", 0.3171, 0.741, 0.2046], ["O", "4e", 0.3569, 0.1226, 0.7846], ["O", "4e", 0.4045, 0.1051, 0.0733], ["O", "4e", 0.4855, 0.0114, 0.3576], ["O", "4e", 0.4985, 0.7055, 0.9843]], "relaxed_in": "r²SCAN", "starting_structure": "a measured one from the Crystallography Open Database"}, "values": {"electron_mass_mₑ": 1.2, "electron_masses_by_direction_mₑ": {"at 4° from a": 1.0, "at 4° from the normal to the ab plane": 1.2, "along b": 1.7}, "electron_density_of_states_mass_mₑ": 1.1, "effective_density_of_conduction_states_at_300_K_per_cm3": 2.7e+19, "conduction_bottom_at": "Γ", "distance_to_the_next_conduction_band_eV": 0.11, "hole_mass_mₑ": 7.6, "hole_masses_by_direction_mₑ": {"at 7° from a": 5.8, "along b": 6.7, "at 7° from the normal to the ab plane": 14}, "hole_density_of_states_mass_mₑ": 6.1, "effective_density_of_valence_states_at_300_K_per_cm3": 3.8e+20, "valence_top_at": "Γ", "distance_to_the_next_valence_band_eV": 0.0}, "ground_state": {"method": "r²SCAN", "program": "our DFT code", "energy_above_hull_meV_per_atom": 0, "magnetic_order_without_4f_moments": "none"}, "notes_on_the_results": {"on_the_method": {"known_error": "We have no test on bands as narrow as its holes', whose masses depend strongly on the functional, and whose real carriers often hop as small polarons."}}, "run_times": {"this_property": ["Our DFT code, r²SCAN single point with band energies, 5 runs (64 atoms, 16 k-points): from 23 s (bands at 32 k-points) to 3.0 min (bands at 320 k-points) on 16 vCPUs (AMD EPYC), summing to 7.2 min.", "BoltzTraP2, band interpolation and Boltzmann transport (64 atoms, 21 bands, 251 irreducible k-points): 14 s on 4 vCPUs (AMD EPYC).", "Together these used 1.9 vCPU-hours."]}}